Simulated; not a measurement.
{"material": "amorphous SiO₂/largely crystalline HfO₂ with an oxide layer of 50% Ag and 50% Sn", "family": "dipole layers between amorphous silica and largely crystalline hafnia", "design": {"dopant": "Ag", "codopant": "Sn", "share": 50}, "added_cations_1e14_per_cm2": {"Ag": 3.63, "Sn": 3.63}, "method": "Learned potentials made this structure. NEP89 quenched the two films, and PET-MAD relaxed them, and then, with every mass set to 25 u, melted the middle of the stack at 5000 K, held it at 3200 K for 4.5 ps, cooled it to 1400 K in 9 ps and then to 100 K, and relaxed it. r²SCAN at 500 eV (PAW, Γ point, dipole correction) then relaxed it for up to 12 steps, towards 0.12 eV/Å. Atoms tagged 0 stayed where the potentials put them, and those tagged 2 moved as one body. The undoped stacks' and crystalline oxides' values were calculated beforehand in the DFT code, with the same PAW files. A threshold shift is the vacuum step of a blank, which is the same stack with a layer of HfO₂, less this stack's.", "check_against_measurements": "This method missed its check: for six elements, differences between mean shifts were 0.32 V off, where 0.25 was allowed and predicting no change gives 0.44. That supports a large change's direction, and not its size. The other quantities are unchecked. No measured shift was compared for Ag. No measured shift was compared for Sn.", "limits": "There is no silicon channel, gate metal or fixed charge, and the layer was put at the interface by hand. The potentials have no explicit long-range electrostatics. PET-MAD's energies favour large dipoles more than r²SCAN's do, so it probably exaggerates differences between layers. The slab's free faces can set its gap. The melt's height is fixed by an assumed volume for each oxide, which the added thickness mostly repeats.", "note": "This is one small glass. Its step scatters from glass to glass by 0.6 to 1.2 V, depending on the layer, so only the mean of many is a prediction. A state's shares are as the DFT code divides it among the atoms, and another division would give other shares.", "zero_of_the_shifts": "The blank only adds HfO₂ to HfO₂, which should shift nothing, yet its vacuum step lies 0.26 ± 0.05 V from that of the stack with no layer, for an unknown cause. So the zero of these shifts is unsure by about that much, and those from the blank were mostly more negative than the measured ones.", "threshold_shift_of_all_cells_V": {"mean": -0.548, "standard_error": 0.089, "cells": 108, "mean_from_the_stack_with_no_layer": -0.274}, "r2SCAN": {"vacuum_step_hafnia_less_silica_eV": -2.543, "slab_gap_eV": 0.729, "highest_filled_state_shares": {"Si": 0.03, "O": 0.42, "Hf": 0.0, "Sn": 0.0, "Ag": 0.55}, "lowest_empty_state_shares": {"Si": 0.02, "O": 0.58, "Hf": 0.06, "Sn": 0.29, "Ag": 0.06}, "threshold_shift_V": 1.07, "largest_force_left_eV_per_angstrom": 0.099, "dopants": {"Ag": {"effective_coordination_number": 3.07, "oxygen_bond_angstrom": 2.263, "share_of_its_oxygens_on_Si": 0.38, "share_of_its_oxygens_on_Hf": 0.77}, "Sn": {"effective_coordination_number": 4.97, "oxygen_bond_angstrom": 2.021, "share_of_its_oxygens_on_Si": 0.4, "share_of_its_oxygens_on_Hf": 0.53}}, "Si_O_Si_bridges": 39, "oxygens_on_one_Si": 18, "O_O_bonds": 0}, "structure_from_the_learned_potentials": {"cell_angstrom": [10.5, 10.5, 29.0], "elements": "Si Si O O O O O Si O O Si O O O Si O O O Si O O Si Si O O O O Si O O O O Si O Si O Si O Si O O O O O Si O Si Si Si O O Si Si O O O O O O Si O O O O O Si O Si Si O Si O O O O Hf O Hf Hf Hf O O O O O O Hf Hf Hf O O O Hf Hf Hf O O O O O Hf O O O O Hf Hf O O Hf O Hf O O O Hf Hf O O O Hf Hf O O Hf O Hf Hf O Hf O Hf O O O O O O O O O O O O Sn O Ag Sn Ag Ag Sn Sn O O O O O O O O O Ag", "tags": "000111010100000011001001000110110001111011011111100000000101101100010110222122122112112112122112112122221111222212121212121111222122111111112222111111111111111111", "positions_angstrom": [[7.484, 8.54, 6.264], [7.099, 0.85, 6.253], [1.597, 6.34, 5.922], [6.571, 7.687, 10.825], [6.216, 5.29, 17.342], [8.354, 9.512, 11.602], [4.735, 9.194, 8.931], [1.735, 7.973, 11.38], [6.748, 2.186, 5.387], [9.458, 2.518, 20.192], [2.865, 2.581, 6.389], [6.34, 3.605, 7.497], [8.898, 7.745, 6.311], [1.711, 3.65, 5.953], [1.023, 4.974, 6.564], [5.766, 0.5, 7.153], [8.621, 1.179, 18.369], [9.627, 2.888, 11.484], [5.43, 6.338, 6.028], [4.28, 2.982, 5.749], [3.648, 4.583, 9.572], [6.027, 9.98, 8.403], [9.657, 0.68, 8.083], [0.453, 9.041, 11.482], [5.428, 6.012, 7.643], [2.886, 7.628, 7.879], [1.308, 4.886, 8.166], [8.17, 2.514, 19.16], [1.158, 6.583, 10.702], [9.919, 5.189, 6.372], [6.655, 10.324, 9.887], [5.021, 6.036, 12.084], [6.574, 5.019, 8.28], [10.076, 2.051, 8.878], [5.82, 3.424, 5.956], [1.462, 3.2, 10.104], [6.765, 9.258, 11.134], [2.744, 4.946, 13.616], [9.88, 6.192, 15.288], [6.456, 7.503, 5.598], [4.937, 8.202, 14.465], [9.83, 4.782, 9.871], [7.07, 8.876, 7.812], [2.501, 7.698, 12.758], [2.695, 0.656, 14.833], [6.423, 5.124, 9.885], [6.426, 6.074, 11.235], [5.169, 9.694, 13.847], [9.578, 9.038, 10.58], [3.097, 2.569, 7.989], [2.08, 8.963, 5.793], [1.762, 10.338, 6.623], [2.645, 7.499, 6.274], [8.332, 1.097, 7.273], [2.472, 10.2, 8.067], [7.482, 9.965, 5.453], [10.321, 6.966, 8.323], [2.688, 8.703, 10.307], [4.007, 6.961, 5.585], [10.305, 6.336, 9.82], [6.166, 10.497, 14.86], [2.395, 1.121, 5.869], [9.582, 9.989, 9.254], [2.18, 2.059, 14.313], [0.201, 0.15, 6.953], [9.241, 6.435, 7.201], [7.943, 5.784, 7.893], [10.324, 3.188, 10.065], [3.154, 8.936, 8.801], [9.255, 7.447, 10.433], [2.441, 3.828, 8.917], [5.884, 4.93, 5.3], [5.546, 4.244, 21.683], [5.548, 7.745, 21.677], [8.073, 0.751, 21.877], [0.076, 7.842, 19.575], [8.07, 7.749, 21.874], [4.289, 0.745, 23.26], [1.636, 3.896, 14.855], [9.539, 4.247, 23.272], [2.819, 7.742, 21.868], [0.719, 5.556, 15.986], [10.071, 7.817, 15.332], [0.298, 0.758, 21.679], [6.444, 2.793, 16.6], [1.418, 6.072, 19.818], [4.29, 4.243, 23.266], [10.389, 4.34, 19.706], [5.216, 7.854, 19.608], [5.579, 2.497, 23.64], [10.252, 3.331, 14.425], [0.295, 4.245, 21.689], [9.539, 7.748, 23.261], [7.865, 6.11, 18.354], [2.079, 5.928, 17.615], [3.14, 2.491, 23.695], [6.645, 6.268, 19.942], [3.5, 1.002, 16.281], [0.331, 9.5, 23.623], [4.105, 9.487, 19.587], [1.707, 9.496, 22.156], [0.297, 7.744, 21.679], [2.823, 0.748, 21.87], [3.14, 9.493, 23.681], [8.51, 5.697, 16.122], [2.309, 2.373, 18.003], [5.198, 0.602, 19.625], [5.481, 5.721, 14.904], [8.389, 6.003, 23.694], [9.542, 0.749, 23.264], [5.55, 0.755, 21.681], [1.703, 2.495, 22.169], [9.349, 9.584, 19.614], [5.578, 9.496, 23.628], [1.272, 9.506, 20.077], [6.955, 5.997, 22.166], [0.357, 9.261, 16.481], [8.07, 4.248, 21.886], [6.118, 0.222, 17.832], [3.14, 5.998, 23.692], [8.947, 4.158, 12.914], [6.958, 9.5, 22.164], [2.769, 3.816, 16.562], [5.822, 9.682, 12.374], [0.089, 0.709, 19.616], [1.035, 0.767, 17.784], [4.288, 7.742, 23.256], [1.703, 5.992, 22.168], [8.392, 9.498, 23.692], [7.928, 9.64, 18.159], [0.329, 6.0, 23.64], [6.955, 2.499, 22.171], [9.784, 5.823, 13.733], [4.1, 2.068, 18.799], [9.082, 10.104, 16.48], [7.51, 3.443, 14.047], [6.685, 9.453, 19.971], [6.31, 7.932, 17.752], [1.515, 2.356, 19.951], [8.934, 7.814, 18.023], [8.391, 2.498, 23.7], [5.579, 5.996, 23.632], [0.331, 2.495, 23.643], [2.819, 4.244, 21.883], [5.482, 1.186, 16.254], [8.465, 4.01, 18.522], [9.172, 8.634, 13.51], [3.913, 6.584, 13.691], [9.458, 1.576, 15.445], [3.132, 4.544, 11.561], [5.039, 6.815, 16.586], [6.883, 4.442, 15.583], [1.08, 4.134, 18.169], [6.764, 2.31, 19.937], [7.659, 5.487, 12.094], [3.776, 0.024, 13.808], [9.382, 6.068, 19.761], [3.964, 6.587, 18.435], [1.542, 10.081, 15.178], [1.116, 7.79, 17.752], [3.181, 6.695, 15.905], [5.027, 4.214, 19.325]]}, "structure_after_r2SCAN": {"cell_angstrom": [10.5, 10.5, 29.0], "elements": "Si Si O O O O O Si O O Si O O O Si O O O Si O O Si Si O O O O Si O O O O Si O Si O Si O Si O O O O O Si O Si Si Si O O Si Si O O O O O O Si O O O O O Si O Si Si O Si O O O O Hf O Hf Hf Hf O O O O O O Hf Hf Hf O O O Hf Hf Hf O O O O O Hf O O O O Hf Hf O O Hf O Hf O O O Hf Hf O O O Hf Hf O O Hf O Hf Hf O Hf O Hf O O O O O O O O O O O O Sn O Ag Sn Ag Ag Sn Sn O O O O O O O O O Ag", "tags": "000111010100000011001001000110110001111011011111100000000101101100010110222122122112112112122112112122221111222212121212121111222122111111112222111111111111111111", "positions_angstrom": [[7.484, 8.54, 6.264], [7.099, 0.85, 6.253], [1.597, 6.34, 5.922], [6.65, 7.748, 10.661], [6.25, 5.55, 17.111], [8.356, 9.565, 11.549], [4.735, 9.194, 8.931], [1.727, 8.037, 11.367], [6.748, 2.186, 5.387], [9.441, 2.712, 19.96], [2.865, 2.581, 6.389], [6.34, 3.605, 7.497], [8.898, 7.745, 6.311], [1.711, 3.65, 5.953], [1.023, 4.974, 6.564], [5.766, 0.5, 7.153], [8.619, 1.373, 18.12], [9.608, 2.844, 11.446], [5.43, 6.338, 6.028], [4.28, 2.982, 5.749], [3.682, 4.59, 9.519], [6.027, 9.98, 8.403], [9.657, 0.68, 8.083], [0.451, 9.101, 11.466], [5.428, 6.012, 7.643], [2.886, 7.628, 7.879], [1.308, 4.886, 8.166], [8.172, 2.71, 18.908], [1.187, 6.639, 10.698], [9.919, 5.189, 6.372], [6.66, 10.402, 9.85], [5.014, 6.287, 11.954], [6.574, 5.019, 8.28], [10.076, 2.051, 8.878], [5.82, 3.424, 5.956], [1.469, 3.186, 10.083], [6.787, 9.297, 11.045], [2.8, 5.038, 13.519], [9.937, 6.31, 15.054], [6.456, 7.503, 5.598], [4.943, 8.361, 14.471], [9.861, 4.804, 9.969], [7.07, 8.876, 7.812], [2.468, 7.831, 12.774], [2.738, 0.776, 14.673], [6.44, 5.133, 9.885], [6.432, 6.177, 11.156], [5.218, 9.809, 13.755], [9.592, 9.054, 10.556], [3.097, 2.569, 7.989], [2.08, 8.963, 5.793], [1.762, 10.338, 6.623], [2.645, 7.499, 6.274], [8.332, 1.097, 7.273], [2.472, 10.2, 8.067], [7.482, 9.965, 5.453], [10.321, 6.966, 8.323], [2.698, 8.75, 10.313], [4.007, 6.961, 5.585], [10.338, 6.359, 9.828], [6.253, 10.658, 14.69], [2.395, 1.121, 5.869], [9.576, 9.982, 9.228], [2.162, 2.153, 14.156], [0.201, 0.15, 6.953], [9.241, 6.435, 7.201], [7.943, 5.784, 7.893], [10.35, 3.176, 10.053], [3.154, 8.936, 8.801], [9.284, 7.464, 10.443], [2.46, 3.832, 8.916], [5.884, 4.93, 5.3], [5.534, 4.456, 21.435], [5.537, 7.957, 21.428], [8.062, 0.963, 21.629], [0.083, 8.035, 19.33], [8.059, 7.961, 21.626], [4.278, 0.956, 23.012], [1.645, 4.007, 14.673], [9.528, 4.459, 23.024], [2.808, 7.953, 21.619], [0.764, 5.705, 15.791], [10.105, 7.939, 15.126], [0.287, 0.969, 21.431], [6.307, 3.06, 16.44], [1.439, 6.269, 19.606], [4.279, 4.454, 23.018], [10.403, 4.513, 19.459], [5.239, 8.075, 19.36], [5.568, 2.708, 23.392], [10.241, 3.469, 14.278], [0.283, 4.456, 21.441], [9.528, 7.96, 23.013], [7.901, 6.308, 18.121], [2.118, 6.119, 17.391], [3.128, 2.702, 23.447], [6.673, 6.489, 19.702], [3.543, 1.148, 16.11], [0.319, 9.711, 23.375], [4.119, 9.698, 19.351], [1.696, 9.707, 21.908], [0.286, 7.955, 21.43], [2.812, 0.959, 21.622], [3.129, 9.704, 23.433], [8.553, 5.863, 15.886], [2.324, 2.545, 17.783], [5.21, 0.808, 19.382], [5.517, 5.897, 14.694], [8.378, 6.214, 23.446], [9.531, 0.96, 23.016], [5.538, 0.966, 21.433], [1.692, 2.706, 21.921], [9.352, 9.775, 19.361], [5.567, 9.707, 23.38], [1.265, 9.716, 19.833], [6.944, 6.209, 21.917], [0.374, 9.399, 16.25], [8.059, 4.46, 21.638], [6.13, 0.435, 17.594], [3.129, 6.209, 23.444], [8.957, 4.242, 12.745], [6.946, 9.711, 21.916], [2.801, 3.938, 16.35], [5.826, 9.646, 12.29], [0.077, 0.905, 19.365], [1.032, 0.962, 17.548], [4.276, 7.954, 23.007], [1.691, 6.204, 21.92], [8.38, 9.71, 23.444], [7.93, 9.826, 17.903], [0.318, 6.211, 23.392], [6.944, 2.71, 21.923], [9.888, 5.904, 13.51], [4.088, 2.274, 18.628], [9.098, 10.252, 16.243], [7.548, 3.518, 13.936], [6.699, 9.671, 19.738], [6.345, 8.182, 17.513], [1.489, 2.566, 19.72], [8.962, 8.002, 17.788], [8.38, 2.709, 23.451], [5.567, 6.208, 23.384], [0.32, 2.706, 23.394], [2.808, 4.455, 21.635], [5.516, 1.392, 16.006], [8.483, 4.2, 18.269], [9.058, 8.752, 13.441], [3.91, 6.698, 13.547], [9.494, 1.694, 15.223], [3.31, 4.411, 11.551], [5.087, 7.075, 16.324], [6.902, 4.633, 15.376], [1.124, 4.327, 17.956], [6.77, 2.518, 19.694], [7.615, 5.6, 12.09], [3.855, 0.175, 13.669], [9.41, 6.251, 19.523], [4.009, 6.825, 18.2], [1.626, 10.162, 14.998], [1.144, 7.965, 17.532], [3.215, 6.812, 15.716], [5.032, 4.449, 19.019]]}, "run_times": ["melt and quench of 2 cells with the learned potential PET-MAD, 64 runs (162 atoms): 2,588 to 4,811 s each on 4 vCPUs (AMD EPYC, Intel Xeon).", "r²SCAN relaxation, 127 runs (162 atoms): 123 to 1,212 s each on 16 vCPUs (AMD EPYC, Intel Xeon).", "HSE06 single point, 3 runs (162 atoms): 427 to 565 s each on 16 vCPUs (AMD EPYC)."]}